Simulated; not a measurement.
{"formula": "Sc6IrSn2", "space_group": "P-62m", "property": "magnetic ordering temperature, exchange couplings and magnons", "method": {"name": "r²SCAN linear response, with a classical Monte Carlo", "program": "The DFT code and UppASD 6.0.2"}, "notes": ["The spins are turned slightly, with all the electrons free to relax, and the energy is mapped on E = −Σ J e·e over pairs of unit vectors, so a positive J favours parallel spins.", "The Curie–Weiss temperature is much rougher than an ordering temperature, and can have the wrong sign where couplings compete.", "A coupling's neighbours are the number of such pairs that an atom of its first site has, on average.", "An element's sites are numbered as they come in the structure.", "The values leave out spin–orbit coupling."], "caution": "Some of these results are doubtful; see the notes after them.", "structure": {"cell": {"a": 7.821, "c": 3.836}, "sites": [["Sc", "3f", 0.392, 0, 0], ["Sc", "3g", 0.7588, 0, 0.5], ["Ir", "1a", 0, 0, 0], ["Sn", "2d", "1/3", "2/3", 0.5]], "relaxed_in": "r²SCAN", "starting_structure": "a calculated one from the Alexandria database"}, "values": {"curie_temperature_K": 129, "mean_field_temperature_K": 170, "curie_weiss_temperature_K": 170, "model_keeps_the_order": true, "magnon_bandwidth_meV": 179, "mean_spins_with_what_they_induce_μB": {"Sc1": 0.77}, "chief_couplings": [{"pair": "Sc1–Sc1", "distance_Å": 3.84, "neighbours": 2, "J_meV": 8.0}, {"pair": "Sc1–Sc1", "distance_Å": 4.18, "neighbours": 4, "J_meV": 4.2}, {"pair": "Sc1–Sc1", "distance_Å": 5.31, "neighbours": 2, "J_meV": -4.1}, {"pair": "Sc1–Sc1", "distance_Å": 5.67, "neighbours": 8, "J_meV": 1.7}, {"pair": "Sc1–Sc1", "distance_Å": 7.67, "neighbours": 2, "J_meV": -1.3}, {"pair": "Sc1–Sc1", "distance_Å": 7.82, "neighbours": 2, "J_meV": -1.5}, {"pair": "Sc1–Sc1", "distance_Å": 7.82, "neighbours": 4, "J_meV": 0.3}]}, "ground_state": {"method": "r²SCAN", "program": "dft", "energy_above_hull_meV_per_atom": 37, "magnetic_order": "ferromagnetic"}, "notes_on_the_results": {"notes": ["In this calculation it is a metal. The moment on Sc2 (0.32 μB) counts as induced, and not as a spin. Induced moments are by Hirshfeld's partitioning.", "All of one atom's couplings add up to: Sc1 +43.9 meV. The model fades them out between 12 and 24 Å, and each sum is of the faded ones, though the chief couplings are given whole.", "In the model this order is stable against every small turn, so no spiral, canting or other order lies lower.", "Moments this small change their size as they turn, which the model leaves out, so the temperatures may be wrong by a factor of two or more.", "The magnons are from linear spin-wave theory without anisotropy, and the stiffness D of ħω = Dq² is 660 meV Å², the geometric mean of three principal values that run from 550 to 940. That is an exchange stiffness A of 3.0 pJ/m. But the long waves depend too much on distant couplings for that to be given as a value. The higher magnons would be broadened by the electrons' spin flips. The model holds these small moments at a fixed size, so its magnons may be far off.", "The response is on a k-mesh of 637 points, with a smearing of 0.1 eV.", "A metal's distant couplings converge slowly. In our test on 142 metals of up to 16 atoms, by the force theorem, a k-mesh 1.5 times as fine, with the couplings faded out by 36 Å, changed the mean-field temperature by a median 1%. It changed those stiffnesses and magnon speeds that we would give as values by a median 3%, and one in ten by over 14%, and it reversed the order's stability against small turns in 9 of the metals.", "The remaining notes are on the crystal's structure and ground state.", "DFT often gives a metal weak moments that the real one lacks, so this one's may not be real."]}, "run_times": {"this_property": ["r²SCAN single point (9 atoms, 112 k-points, spin-polarised, light settings): 19 s on 4 vCPUs (AMD EPYC).", "r²SCAN single point with exchange couplings (9 atoms, 637 k-points, spin-polarised): 16 min on 16 vCPUs (Intel Xeon).", "UppASD, classical Heisenberg Monte Carlo temperature scan with the model's ground state and spin waves (3 spins and 1,278 couplings per cell, supercells of some thousands of spins): 7.0 min on 2 vCPUs (AMD EPYC).", "Together these used 4.5 vCPU-hours."]}}